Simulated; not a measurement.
{"formula": "Ta2Ni3Zn", "space_group": "P6_3/mmc", "property": "orbital make-up of the electronic states", "method": {"name": "r²SCAN, with Löwdin's projections of the states", "program": "our DFT code", "known_error": "In our tests on 61 crystals, our DFT code and VASP agreed within 0.05 eV on a centre and 1 point on a share nine times in ten, but another choice of orbitals often changes a share by 10 to 60% of itself, and typically moves a centre by 0.1 eV, or by 0.3 for an early metal's d and 0.7 for a metal's p."}, "notes": ["Our DFT code projects the states on free atoms' orbitals, made orthogonal by Löwdin's method, and our own script averages over energy, so counts and shares are approximate.", "A shell's centre is the mean energy of the middle 80% of its filled states, over all its element's atoms, and its marks are the means around their 10% and 90% points. Its count includes its share of the bonds, so a formally empty shell has one too.", "In our tests against measurement (in arXiv:1505.05245 and arXiv:2007.11150), r²SCAN put the d states of Zn and Cd 1.6 to 3.2 eV too high.", "Energies are from the Fermi level, and states are counted down to −12 eV, or −17 for Ta 5d and Zn 3d. A shell may have gaps between its marks, so its centre is a mean and needn't be a level. Weight in a distant band can pull a mark far out, and the centre too.", "Densities of states are of both spins, and are converged to about 5%, except beside narrow peaks and in dips. Those at the Fermi level are averaged over about 0.1 eV, so beside a steep edge they take in its tail.", "The rest of the states lies in shells that aren't named, such as most elements' outer s, or in no orbital, as between the atoms. Most metals' empty p shells aren't projected on, so their neighbours' counts and shares take in part of that weight.", "These states are calculated without spin–orbit coupling, which would split Ta 5d.", "The remaining notes are on the crystal's structure and ground state.", "The magnetic orders were compared without spin–orbit coupling, which is strong on Ta, and can change which is lowest."], "caution": "The crystal's structure or ground state is in some doubt; see the notes after the results.", "structure": {"cell": {"a": 4.842, "c": 7.731}, "sites": [["Ta", "4f", "1/3", "2/3", 0.0618], ["Ni", "6h", 0.8289, 0.6578, 0.25], ["Zn", "2a", 0, 0, 0]], "relaxed_in": "r²SCAN", "starting_structure": "a calculated one from the Alexandria database"}, "values": {"filled_shells": {"Ta 5d": {"electrons_per_atom": 4.2, "centre_eV": -2.46, "lower_mark_eV": -5.4, "upper_mark_eV": -0.3}, "Ni 3d": {"electrons_per_atom": 8.8, "centre_eV": -2.39, "lower_mark_eV": -4.0, "upper_mark_eV": -0.9}, "Zn 3d": {"electrons_per_atom": 9.9, "centre_eV": -7.49, "lower_mark_eV": -7.6, "upper_mark_eV": -6.8}}, "states_at_the_fermi_level_per_eV_per_atom": 0.77, "mean_states_per_eV_per_atom_in_ranges_from_the_fermi_level": {"−1.5 to 0 eV": 1.14, "−0.3 to 0 eV": 0.84, "0 to 0.3 eV": 0.8, "0 to 1.5 eV": 0.71}, "shares_at_the_fermi_level_percent": {"Ta 5d": 52, "Ni 3d": 37, "Zn 3d": 1, "the rest": 11}, "states_at_the_fermi_level_per_eV_per_atom_of_its_element": {"Ta 5d": 1.2, "Ni 3d": 0.57, "Zn 3d": 0.024}}, "ground_state": {"method": "r²SCAN", "program": "our DFT code", "energy_above_hull_meV_per_atom": 68, "magnetic_order": "ferromagnetic", "kind_of_order_is_decided_in_this_method": false}, "notes_on_the_results": {"notes": ["Within 1.5 eV of the Fermi level the density of states, per eV and atom and averaged over about 0.1 eV, is highest (1.93) at the lower end of that range. Within 1.5 eV of the Fermi level it is lowest (0.19) at +1.40 eV.", "The remaining notes are on the crystal's structure and ground state.", "The magnetic order is undecided, since the lowest states are too close to rank with confidence. DFT often gives a metal weak moments that the real one lacks, so this one's may not be real."]}, "run_times": {"this_property": ["Our DFT code, r²SCAN single point with density of states (12 atoms, 405 k-points, 2,304-point k-mesh for the density of states, spin-polarised): 29 s on 16 vCPUs (AMD EPYC)."]}}